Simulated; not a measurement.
{"material": "amorphous SiO₂/largely crystalline HfO₂ with an oxide layer of 50% Sc and 50% Zr", "family": "dipole layers between amorphous silica and largely crystalline hafnia", "design": {"dopant": "Sc", "codopant": "Zr", "share": 50}, "added_cations_1e14_per_cm2": {"Sc": 3.63, "Zr": 3.63}, "method": "Learned potentials made this structure. NEP89 quenched the two films, and PET-MAD relaxed them, and then, with every mass set to 25 u, melted the middle of the stack at 5000 K, held it at 3200 K for 4.5 ps, cooled it to 1400 K in 9 ps and then to 100 K, and relaxed it. r²SCAN at 500 eV (PAW, Γ point, dipole correction) then relaxed it for up to 12 steps, towards 0.12 eV/Å. Atoms tagged 0 stayed where the potentials put them, and those tagged 2 moved as one body. The undoped stacks' and crystalline oxides' values were calculated beforehand in the DFT code, with the same PAW files. A threshold shift is the vacuum step of a blank, which is the same stack with a layer of HfO₂, less this stack's.", "check_against_measurements": "This method missed its check: for six elements, differences between mean shifts were 0.32 V off, where 0.25 was allowed and predicting no change gives 0.44. That supports a large change's direction, and not its size. The other quantities are unchecked. Measured with Sc alone, in other stacks: −0.05 V for a whole film of its oxide, with fixed charge taken out (Adachi et al., ECS Transactions 11(4), 157, 2007). No measured shift was compared for Zr.", "limits": "There is no silicon channel, gate metal or fixed charge, and the layer was put at the interface by hand. The potentials have no explicit long-range electrostatics. PET-MAD's energies favour large dipoles more than r²SCAN's do, so it probably exaggerates differences between layers. The slab's free faces can set its gap. The melt's height is fixed by an assumed volume for each oxide, which the added thickness mostly repeats.", "note": "This is one small glass. Its step scatters from glass to glass by 0.6 to 1.2 V, depending on the layer, so only the mean of many is a prediction. A state's shares are as the DFT code divides it among the atoms, and another division would give other shares.", "zero_of_the_shifts": "The blank only adds HfO₂ to HfO₂, which should shift nothing, yet its vacuum step lies 0.26 ± 0.05 V from that of the stack with no layer, for an unknown cause. So the zero of these shifts is unsure by about that much, and those from the blank were mostly more negative than the measured ones. This layer's mean shift is negative from the blank and positive from the stack with no layer, so the calculation doesn't show which way it moves a threshold.", "threshold_shift_of_all_cells_V": {"mean": -0.01, "standard_error": 0.059, "cells": 127, "mean_from_the_stack_with_no_layer": 0.251}, "r2SCAN": {"vacuum_step_hafnia_less_silica_eV": -1.334, "slab_gap_eV": 4.105, "highest_filled_state_shares": {"O": 0.95, "Si": 0.0, "Hf": 0.05, "Sc": 0.0, "Zr": 0.0}, "lowest_empty_state_shares": {"O": 0.34, "Si": 0.01, "Hf": 0.1, "Sc": 0.13, "Zr": 0.43}, "threshold_shift_V": -0.31, "largest_force_left_eV_per_angstrom": 0.094, "dopants": {"Sc": {"effective_coordination_number": 5.32, "oxygen_bond_angstrom": 2.079, "share_of_its_oxygens_on_Si": 0.56, "share_of_its_oxygens_on_Hf": 0.28}, "Zr": {"effective_coordination_number": 4.81, "oxygen_bond_angstrom": 2.059, "share_of_its_oxygens_on_Si": 0.29, "share_of_its_oxygens_on_Hf": 0.47}}, "Si_O_Si_bridges": 42, "oxygens_on_one_Si": 12, "O_O_bonds": 0}, "structure_from_the_learned_potentials": {"cell_angstrom": [10.5, 10.5, 29.0], "elements": "O O O O O O Si Si Si O O O Si O Si Si Si Si O O O O O Si O O O Si O O Si O O O Si O O O Si O O Si O O O O O Si Si O Si O O O O O Si O O Si O Si O Si Si Si O O Si O O O O Hf Hf O Hf Hf O O Hf O O O Hf O O O O O O O Hf O Hf O O O O O Hf Hf O O O Hf Hf Hf O Hf O Hf O O O Hf O Hf O O O O O Hf O O O O O Hf O O Hf O Hf O O O Hf O O Hf Hf O O Sc O O O Sc O O O Zr Zr O O Sc O O O Zr Zr O O Sc", "tags": "1100110000001101000110000111010110110110110000010000101110000101010101111222211212222121212221212122212221121111211212122121111222121111111122121111111111111111111111", "positions_angstrom": [[2.654, 5.756, 16.241], [4.182, 7.931, 10.614], [2.245, 6.961, 6.073], [9.739, 0.756, 5.286], [0.058, 1.348, 10.81], [6.086, 10.244, 10.739], [4.377, 3.445, 6.854], [8.325, 4.834, 6.635], [2.793, 5.748, 7.001], [3.972, 4.904, 6.222], [1.731, 2.239, 8.924], [9.006, 8.667, 5.614], [3.327, 1.068, 11.593], [0.262, 4.394, 18.148], [6.05, 4.673, 8.862], [7.314, 0.402, 11.529], [5.438, 9.182, 6.69], [8.047, 7.608, 6.411], [8.058, 1.578, 7.057], [3.694, 5.353, 10.868], [4.931, 6.637, 12.781], [2.16, 9.079, 7.824], [0.265, 2.458, 6.863], [9.608, 6.411, 8.646], [4.755, 3.789, 8.414], [7.016, 3.918, 9.879], [4.746, 9.221, 13.141], [10.105, 10.323, 10.997], [3.973, 8.956, 6.015], [8.472, 4.3, 11.956], [6.451, 1.424, 6.935], [7.266, 2.015, 11.531], [0.289, 4.885, 12.46], [10.213, 9.863, 7.493], [9.88, 4.809, 11.16], [0.142, 3.785, 10.175], [1.187, 9.284, 5.416], [5.663, 6.127, 9.409], [4.455, 5.156, 12.327], [9.506, 5.06, 7.747], [9.468, 6.071, 10.23], [1.241, 6.163, 15.522], [5.422, 9.258, 8.334], [1.712, 4.614, 7.473], [3.032, 2.526, 6.741], [6.487, 8.022, 6.284], [5.645, 2.652, 6.223], [4.129, 6.538, 9.771], [9.346, 2.083, 6.197], [3.34, 6.514, 8.314], [2.411, 8.58, 6.288], [6.914, 4.845, 7.481], [4.46, 1.47, 12.668], [8.411, 7.38, 8.02], [0.464, 9.405, 9.981], [8.533, 10.319, 10.658], [1.072, 2.478, 10.351], [0.404, 7.352, 8.417], [8.251, 6.157, 5.698], [1.647, 2.975, 7.495], [6.047, 0.08, 6.131], [4.086, 7.978, 12.299], [5.942, 1.275, 8.468], [7.066, 3.589, 11.44], [10.173, 9.781, 5.872], [5.266, 0.069, 9.376], [8.738, 3.546, 5.713], [3.87, 0.632, 10.082], [0.667, 8.96, 8.437], [5.802, 4.215, 12.209], [2.304, 0.042, 12.252], [2.316, 2.494, 11.453], [3.996, 1.348, 18.537], [2.047, 4.372, 22.181], [9.044, 4.366, 22.188], [0.295, 0.23, 21.89], [0.3, 6.955, 23.283], [7.642, 7.836, 19.537], [5.147, 9.532, 19.954], [7.298, 5.481, 21.903], [8.746, 0.158, 18.169], [7.298, 0.232, 21.897], [5.549, 5.812, 23.714], [0.279, 2.952, 21.699], [3.796, 1.702, 23.282], [9.422, 6.836, 19.231], [2.045, 0.562, 23.7], [8.04, 2.654, 14.408], [5.544, 3.0, 23.667], [10.359, 9.397, 17.878], [2.055, 8.255, 23.646], [3.814, 8.204, 21.694], [0.291, 1.704, 23.282], [0.746, 4.834, 14.784], [3.805, 6.957, 23.282], [0.189, 6.496, 16.754], [9.051, 8.253, 23.66], [8.501, 4.959, 15.618], [2.051, 5.816, 23.706], [2.038, 3.002, 23.649], [5.55, 9.617, 22.178], [0.476, 8.219, 19.593], [9.047, 0.557, 23.707], [3.799, 0.232, 21.888], [5.555, 8.254, 23.657], [7.45, 2.854, 19.578], [5.394, 10.272, 18.018], [5.55, 4.366, 22.19], [4.633, 8.29, 17.697], [3.874, 3.12, 19.475], [2.064, 3.924, 20.005], [5.455, 6.482, 17.7], [5.541, 0.557, 23.705], [9.006, 4.127, 20.092], [2.13, 9.345, 20.094], [7.294, 1.703, 23.289], [6.797, 1.272, 18.476], [9.046, 9.616, 22.18], [9.14, 1.618, 19.52], [9.053, 5.81, 23.711], [3.804, 2.953, 21.701], [7.371, 0.125, 13.179], [3.802, 5.479, 21.898], [2.502, 1.688, 17.014], [7.272, 9.282, 18.158], [5.648, 3.825, 19.939], [7.799, 3.778, 17.807], [9.037, 3.0, 23.665], [7.292, 2.95, 21.704], [2.048, 9.621, 22.174], [9.085, 9.348, 20.069], [0.296, 5.478, 21.897], [3.675, 7.957, 19.618], [5.533, 10.398, 15.974], [0.19, 2.978, 19.564], [1.788, 6.655, 20.047], [8.774, 0.813, 16.277], [5.823, 6.992, 19.68], [1.969, 5.61, 18.301], [3.891, 5.834, 18.804], [0.294, 8.203, 21.697], [7.302, 6.957, 23.289], [9.078, 5.483, 17.565], [7.304, 8.202, 21.699], [2.456, 2.619, 15.22], [9.411, 4.141, 13.997], [0.422, 10.175, 14.991], [3.516, 4.493, 13.483], [5.606, 5.006, 16.255], [1.722, 3.43, 13.501], [2.738, 10.271, 16.608], [10.119, 9.893, 12.557], [0.989, 1.725, 18.21], [1.258, 9.008, 16.503], [7.0, 3.434, 15.94], [10.488, 2.367, 13.768], [1.352, 7.664, 14.891], [3.922, 4.069, 15.55], [5.313, 2.538, 15.319], [7.443, 6.662, 17.722], [2.53, 7.798, 12.579], [9.345, 0.83, 14.351], [5.445, 0.355, 14.09], [2.021, 7.786, 18.012], [3.225, 3.615, 17.614], [1.368, 9.179, 13.289]]}, "structure_after_r2SCAN": {"cell_angstrom": [10.5, 10.5, 29.0], "elements": "O O O O O O Si Si Si O O O Si O Si Si Si Si O O O O O Si O O O Si O O Si O O O Si O O O Si O O Si O O O O O Si Si O Si O O O O O Si O O Si O Si O Si Si Si O O Si O O O O Hf Hf O Hf Hf O O Hf O O O Hf O O O O O O O Hf O Hf O O O O O Hf Hf O O O Hf Hf Hf O Hf O Hf O O O Hf O Hf O O O O O Hf O O O O O Hf O O Hf O Hf O O O Hf O O Hf Hf O O Sc O O O Sc O O O Zr Zr O O Sc O O O Zr Zr O O Sc", "tags": "1100110000001101000110000111010110110110110000010000101110000101010101111222211212222121212221212122212221121111211212122121111222121111111122121111111111111111111111", "positions_angstrom": [[2.801, 5.516, 16.046], [4.21, 7.903, 10.59], [2.245, 6.961, 6.073], [9.739, 0.756, 5.286], [0.006, 1.33, 10.776], [6.068, 10.212, 10.708], [4.377, 3.445, 6.854], [8.325, 4.834, 6.635], [2.793, 5.748, 7.001], [3.972, 4.904, 6.222], [1.731, 2.239, 8.924], [9.006, 8.667, 5.614], [3.313, 0.976, 11.529], [0.454, 4.028, 17.966], [6.05, 4.673, 8.862], [7.324, 0.336, 11.465], [5.438, 9.182, 6.69], [8.047, 7.608, 6.411], [8.058, 1.578, 7.057], [3.735, 5.3, 10.818], [4.99, 6.559, 12.73], [2.16, 9.079, 7.824], [0.265, 2.458, 6.863], [9.608, 6.411, 8.646], [4.755, 3.789, 8.414], [7.034, 3.893, 9.84], [4.749, 9.146, 13.103], [10.092, 10.296, 10.954], [3.973, 8.956, 6.015], [8.508, 4.218, 11.911], [6.451, 1.424, 6.935], [7.284, 1.948, 11.461], [0.319, 4.862, 12.412], [10.213, 9.863, 7.493], [9.894, 4.788, 11.131], [0.132, 3.762, 10.136], [1.187, 9.284, 5.416], [5.686, 6.133, 9.392], [4.5, 5.086, 12.268], [9.506, 5.06, 7.747], [9.47, 6.064, 10.228], [1.352, 5.914, 15.391], [5.422, 9.258, 8.334], [1.712, 4.614, 7.473], [3.032, 2.526, 6.741], [6.487, 8.022, 6.284], [5.645, 2.652, 6.223], [4.147, 6.518, 9.752], [9.346, 2.083, 6.197], [3.34, 6.514, 8.314], [2.411, 8.58, 6.288], [6.914, 4.845, 7.481], [4.426, 1.381, 12.608], [8.411, 7.38, 8.02], [0.493, 9.391, 9.977], [8.532, 10.254, 10.573], [1.042, 2.449, 10.333], [0.404, 7.352, 8.417], [8.251, 6.157, 5.698], [1.647, 2.975, 7.495], [6.047, 0.08, 6.131], [4.132, 7.9, 12.266], [5.942, 1.275, 8.468], [7.102, 3.523, 11.389], [10.173, 9.781, 5.872], [5.26, 0.06, 9.351], [8.738, 3.546, 5.713], [3.852, 0.6, 10.01], [0.667, 8.96, 8.437], [5.845, 4.144, 12.164], [2.28, -0.08, 12.116], [2.3, 2.408, 11.41], [4.207, 1.097, 18.345], [2.234, 4.032, 21.988], [9.231, 4.025, 21.994], [0.482, -0.11, 21.697], [0.488, 6.615, 23.09], [7.796, 7.524, 19.367], [5.347, 9.22, 19.791], [7.485, 5.141, 21.71], [8.907, -0.172, 18.013], [7.485, -0.108, 21.704], [5.737, 5.471, 23.521], [0.467, 2.612, 21.506], [3.984, 1.362, 23.09], [9.582, 6.514, 19.108], [2.232, 0.222, 23.507], [8.165, 2.437, 14.26], [5.731, 2.66, 23.474], [10.526, 9.091, 17.699], [2.242, 7.915, 23.453], [4.001, 7.864, 21.501], [0.479, 1.363, 23.089], [0.86, 4.559, 14.7], [3.992, 6.617, 23.089], [0.361, 6.152, 16.691], [9.238, 7.912, 23.467], [8.645, 4.702, 15.534], [2.238, 5.475, 23.513], [2.226, 2.662, 23.456], [5.738, 9.277, 21.985], [0.646, 7.9, 19.396], [9.234, 0.217, 23.514], [3.987, -0.108, 21.695], [5.742, 7.913, 23.464], [7.638, 2.506, 19.412], [5.571, 9.968, 17.871], [5.737, 4.026, 21.997], [4.79, 8.012, 17.52], [4.067, 2.858, 19.287], [2.246, 3.602, 19.826], [5.624, 6.216, 17.511], [5.729, 0.217, 23.512], [9.201, 3.8, 19.877], [2.304, 9.025, 19.908], [7.482, 1.363, 23.096], [6.985, 0.919, 18.362], [9.233, 9.276, 21.987], [9.335, 1.287, 19.347], [9.24, 5.47, 23.518], [3.992, 2.613, 21.508], [7.407, 0.014, 13.086], [3.989, 5.139, 21.705], [2.707, 1.41, 16.84], [7.444, 8.938, 17.954], [5.845, 3.516, 19.764], [7.946, 3.434, 17.65], [9.225, 2.66, 23.472], [7.48, 2.61, 21.511], [2.236, 9.281, 21.981], [9.25, 9.025, 19.879], [0.484, 5.138, 21.704], [3.841, 7.619, 19.437], [5.733, 10.185, 15.851], [0.393, 2.624, 19.379], [1.96, 6.333, 19.834], [8.918, 0.569, 16.158], [5.958, 6.697, 19.494], [2.128, 5.288, 18.092], [4.063, 5.524, 18.581], [0.482, 7.862, 21.504], [7.49, 6.617, 23.096], [9.248, 5.132, 17.502], [7.491, 7.861, 21.506], [2.628, 2.362, 15.059], [9.529, 3.958, 13.89], [0.602, 9.998, 14.875], [3.579, 4.382, 13.402], [5.755, 4.744, 16.073], [1.837, 3.222, 13.424], [2.974, 10.008, 16.402], [10.112, 9.826, 12.502], [1.192, 1.382, 18.02], [1.46, 8.776, 16.352], [7.147, 3.196, 15.795], [10.607, 2.188, 13.658], [1.366, 7.417, 14.771], [4.053, 3.845, 15.399], [5.447, 2.285, 15.146], [7.607, 6.314, 17.606], [2.584, 7.652, 12.533], [9.463, 0.65, 14.24], [5.512, 0.285, 14.026], [2.199, 7.503, 17.818], [3.387, 3.349, 17.426], [1.39, 9.029, 13.167]]}, "run_times": ["melt and quench of 2 cells with the learned potential PET-MAD, 64 runs (166 atoms): 2,042 to 5,586 s each on 4 vCPUs (AMD EPYC, Intel Xeon).", "r²SCAN relaxation, 128 runs (166 atoms): 121 to 901 s each on 16 vCPUs (AMD EPYC, Intel Xeon).", "HSE06 single point, 4 runs (166 atoms): 577 to 1,641 s each on 16 vCPUs (AMD EPYC, Intel Xeon)."]}